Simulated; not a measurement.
{"reaction": "GeH3(NEtMe) → GeH2(NEtMe) + H", "what": "Loss of H from (ethylmethylamino)germane as a radical, in the gas", "ligands": {"NEtMe": "ethylmethylamido"}, "about": "Each species is calculated as one uncharged molecule in vacuum, in its lowest form found, whatever its form in a real solid, liquid or vapour. Molecules are chosen to fill series, and some have never been made.", "series": ["Loss of H from MH3(NEtMe) as a radical, in the gas", "Loss of X from Ge(NEtMe)X3 as a radical, in the gas", "Loss of H from GeH3Z as a radical, in the gas"], "method": {"program": "The DFT code, in Gaussian basis sets, with all electrons and scalar relativity (X2C).", "structures": "Shapes, conformers and spins were searched with the learned potential OrbMol-v2. The lowest few of each spin were then relaxed in PBE0-D3(BJ), which also gave the harmonic vibrations. That used x2c-TZVPPall on C and H, and the energies' basis on other atoms.", "energies": "Single points on those structures, each with a search for lower electronic states, in x2c-TZVPPall (quadruple zeta from K on) with added diffuse functions, and with no counterpoise correction. Open shells are unrestricted, and so is a singlet where that lowers it. Each species has the spin that is lowest in ωB97M-V, which is the main method. ωB97M(2) is a double hybrid.", "CCSD(T)": "On restricted Hartree–Fock orbitals, in x2c-TZVPPall, plus MP2's change on going to x2c-QZVPPall with added diffuse functions. Hf to Hg instead have cc-pwCVTZ-PP and cc-pwCVQZ-PP, with core potentials. The valence is correlated, with any shells just under it, and the rest is frozen. It isn't extrapolated to a complete basis.", "thermal_terms": "An ideal gas at 1 bar, of rigid rotors with PBE0-D3(BJ)'s unscaled harmonic vibrations. The entropy of modes under about 100 cm⁻¹ is damped by Grimme's formula. Only one conformer counts, so entropies and free energies of floppy molecules are rough. All the methods share these terms, and the spin–orbit shift.", "charges_and_bond_orders": "Intrinsic charges and spin populations come from the DFT code's own form of intrinsic atomic orbitals, and bond orders are Wiberg–Mayer indices in similar orbitals.", "spin_orbit_coupling": "Only degenerate radicals' first-order lowering is counted, from their PBE0 orbitals, or for a free atom from the DFT code's built-in PBE atom."}, "check_against_measurements": "On 36 measured main-group bond enthalpies (nearly all to H, halogens or alkyls, and none of them to Ga or In), ωB97M-V is off by a mean of 10 kJ/mol (3.1%), and passes the marks that were set beforehand. Its changes between like molecules are 18% off, and 40 of the 40 clear ones have the right sign. The other methods' mean errors are PBE0-D3(BJ) 4.7% on 39, r²SCAN-D4 5.4% on 39, ωB97M(2) 3.3%, CCSD(T) 3.3% on 38. Cases that the two ωB97M functionals were probably fitted to don't count for those.", "check_of_the_search": "Of 139 random reactions that were searched again, with 2.5 times the effort and other random starts, 0 of 263 species and 2 of 32 saddles came out over 4 kJ/mol lower. The largest fall in a barrier was 41 kJ/mol (13%). The reaction enthalpies moved by a mean of 0.1 kJ/mol (0.04%). That leaves out 1 whose repeat hadn't ended.", "products_less_reactants": {"enthalpy_at_298_K_kJ_per_mol": {"ωB97M-V": 328.5, "PBE0-D3(BJ)": 314.5, "r²SCAN-D4": 312.8, "ωB97M(2)": 334.3, "CCSD(T)": 336.5}, "agreement": "The 5 values agree on its sign. They span 24 kJ/mol, or 7% of ωB97M-V's.", "its_parts_kJ_per_mol": {"ωB97M-V electronic energy": 346.7, "spin–orbit shift": 0.0, "PBE0-D3(BJ) zero-point energy": -23.8, "heating to 298 K": 5.6}, "PBE0-D3(BJ)_entropy_at_298_K_J_per_mol_K": 116, "ωB97M-V_Gibbs_energy_at_1_bar_kJ_per_mol": {"298 K": 294, "500 K": 269, "700 K": 244}, "D3(BJ)_dispersion's_part_of_PBE0's_value_kJ_per_mol": 0.7}, "the_broken_bond_in_PBE0-D3(BJ)": {"ligand": "H", "distances_Å": {"Ge–H": 1.543}, "bond_order": 0.91, "relaxed_force_constant_N_per_m": 249, "ligand's_intrinsic_charge_e": -0.13, "ligand's_Bader_charge_e": -0.37, "electronic_energy_to_part_the_unrelaxed_fragments_kJ_per_mol": 338, "their_relaxation_afterwards_kJ_per_mol": {"the rest": -6, "the ligand": 0}}, "ceilings_on_the_rate": {"method": "A rough ceiling, as no path was searched: the equilibrium constant, times the rate at which the two products would rejoin if every collision of hard spheres 5 Å across did so, and at most kT/h. A barrier to rejoining, a change of spin or the need to line up makes the real rate lower, perhaps by powers of ten. It's the forward rate alone, in the high-pressure limit, so a small molecule at a reactor's pressure can be far slower, and a surface far faster. The rates aren't checked against measurements, and an error of 10 kJ/mol changes one 8-fold at 300 °C. The methods share their entropies, whose error can be tenfold too, and isn't in the spread.", "200 °C": {"log10_of_the_rate_per_s": {"ωB97M-V": -19.5, "PBE0-D3(BJ)": -18.0, "r²SCAN-D4": -17.8, "ωB97M(2)": -20.2, "CCSD(T)": -20.4}, "spread_across_methods_in_powers_of_ten": 2.6, "in_ωB97M-V": {"set_by": "the products' parting", "ΔH_kJ_per_mol": 331, "log10_of_the_prefactor_of_exp(−ΔH/RT)_per_s": 17.0}}, "300 °C": {"log10_of_the_rate_per_s": {"ωB97M-V": -13.2, "PBE0-D3(BJ)": -11.9, "r²SCAN-D4": -11.7, "ωB97M(2)": -13.7, "CCSD(T)": -13.9}, "spread_across_methods_in_powers_of_ten": 2.2, "in_ωB97M-V": {"set_by": "the products' parting", "ΔH_kJ_per_mol": 332, "log10_of_the_prefactor_of_exp(−ΔH/RT)_per_s": 17.1}}, "400 °C": {"log10_of_the_rate_per_s": {"ωB97M-V": -8.7, "PBE0-D3(BJ)": -7.6, "r²SCAN-D4": -7.5, "ωB97M(2)": -9.2, "CCSD(T)": -9.3}, "spread_across_methods_in_powers_of_ten": 1.8, "in_ωB97M-V": {"set_by": "the products' parting", "ΔH_kJ_per_mol": 333, "log10_of_the_prefactor_of_exp(−ΔH/RT)_per_s": 17.1}}}, "species": [{"species": "GeH3(NEtMe)", "name": "(ethylmethylamino)germane", "formula": "C3H11GeN", "spin": "singlet", "starts_relaxed": {"by the learned potential": 24, "by DFT, until clearly higher": 3}, "in_PBE0-D3(BJ)": {"bonds_to_the_centre": [{"ligand": "H", "count": 2, "distances_Å": {"Ge–H": 1.527}, "bond_order": 0.96, "relaxed_force_constant_N_per_m": 270, "ligand's_intrinsic_charge_e": -0.09}, {"ligand": "H", "count": 1, "distances_Å": {"Ge–H": 1.543}, "bond_order": 0.91, "relaxed_force_constant_N_per_m": 249, "ligand's_intrinsic_charge_e": -0.13}, {"ligand": "NEtMe", "count": 1, "distances_Å": {"Ge–N": 1.836}, "bond_order": 0.88, "relaxed_force_constant_N_per_m": 324, "ligand's_intrinsic_charge_e": -0.31}], "angles_degrees": {"H–Ge–H": [109, 112], "H–Ge–N": [107, 113]}, "centre's_charge_e": {"intrinsic": 0.62, "Bader": 1.6}, "dipole_moment_D": 0.49, "highest_filled_level_eV": -6.27, "orbital_gap_eV": 6.04, "zero_point_energy_kJ_per_mol": 351.0, "entropy_at_298_K_J_per_mol_K": 371, "strongest_harmonic_infrared_bands_[cm⁻¹,km/mol]": [[841, 190], [2074, 164], [2152, 89], [2162, 123], [2950, 90]], "atoms_Å": "Ge 0.000 0.000 0.000; H -1.359 -0.517 0.468; H 0.864 0.479 1.164; H -0.219 1.165 -0.987; C 3.104 -2.437 -1.156; C 2.264 -1.171 -1.122; N 0.878 -1.418 -0.768; C 0.135 -2.115 -1.794; H 3.052 -2.953 -0.196; H 2.771 -3.127 -1.932; H 4.148 -2.192 -1.363; H 2.692 -0.491 -0.379; H 2.343 -0.658 -2.097; H 0.542 -3.117 -1.959; H 0.139 -1.591 -2.764; H -0.905 -2.241 -1.484"}}, {"species": "GeH2(NEtMe)", "name": "(ethylmethylamido)dihydridogermanium", "formula": "C3H10GeN", "spin": "doublet", "⟨S²⟩_in_ωB97M-V": 0.755, "starts_relaxed": {"by the learned potential": 32, "by DFT, until clearly higher": 3}, "in_PBE0-D3(BJ)": {"bonds_to_the_centre": [{"ligand": "H", "count": 2, "distances_Å": {"Ge–H": 1.548}, "bond_order": 0.95, "relaxed_force_constant_N_per_m": 238, "ligand's_intrinsic_charge_e": -0.09}, {"ligand": "NEtMe", "count": 1, "distances_Å": {"Ge–N": 1.837}, "bond_order": 1.08, "relaxed_force_constant_N_per_m": 316, "ligand's_intrinsic_charge_e": -0.18}], "angles_degrees": {"H–Ge–H": [110], "H–Ge–N": [104]}, "centre's_charge_e": {"intrinsic": 0.35, "Bader": 1.11}, "centre's_intrinsic_spin_population": 0.64, "dipole_moment_D": 1.54, "highest_filled_level_eV": -5.26, "orbital_gap_eV": 2.96, "zero_point_energy_kJ_per_mol": 327.1, "entropy_at_298_K_J_per_mol_K": 373, "strongest_harmonic_infrared_bands_[cm⁻¹,km/mol]": [[817, 84], [2003, 143], [2052, 207], [3001, 136], [3048, 50]], "atoms_Å": "Ge 0.000 0.000 0.000; H -0.846 0.937 -0.895; H 0.861 0.836 0.978; C 2.319 -2.796 -0.254; C 2.437 -1.328 -0.636; N 1.228 -0.728 -1.157; C 0.806 -1.218 -2.444; H 3.270 -3.166 0.135; H 1.558 -2.931 0.518; H 2.048 -3.417 -1.110; H 3.224 -1.210 -1.392; H 2.754 -0.749 0.235; H 1.617 -1.092 -3.172; H 0.525 -2.278 -2.442; H -0.052 -0.646 -2.799"}}, {"species": "H", "name": "hydrogen atom", "formula": "H", "smiles": "[H]", "spin": "doublet", "⟨S²⟩_in_ωB97M-V": 0.75}], "run_times": ["search over shapes, conformers and spins, with the learned potential OrbMol-v2, 2 runs (15 to 16 atoms): 77 to 93 s each on 4 vCPUs (AMD EPYC).", "PBE0-D3(BJ) relaxations and vibrations, in the DFT code (16 atoms): 219 s on 8 vCPUs (AMD EPYC).", "single points in four functionals, with PBE0's charges and bond orders, in the DFT code (16 atoms): 54 s on 8 vCPUs (AMD EPYC).", "PBE0-D3(BJ) relaxations and vibrations, in the DFT code, 2 runs (1 to 15 atoms): 4 to 404 s each on 4 vCPUs (AMD EPYC, Intel Xeon).", "single points in four functionals, with PBE0's charges and bond orders, in the DFT code, 2 runs (1 to 15 atoms): 7 to 111 s each on 4 vCPUs (AMD EPYC, Intel Xeon).", "CCSD(T) in a triple-zeta basis, and MP2 in a quadruple-zeta one, in the DFT code, 2 runs (15 to 16 atoms): 86 to 535 s each on 16 vCPUs (AMD EPYC).", "CCSD(T) in a triple-zeta basis, and MP2 in a quadruple-zeta one, in the DFT code (1 atoms): 2 s on 4 vCPUs (AMD EPYC).", "PBE0-D3(BJ) single points of the two unrelaxed fragments, in the DFT code (15 atoms): 10 s on 4 vCPUs (AMD EPYC)."]}